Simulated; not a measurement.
{"formula": "Ca6Ag2Sn7", "space_group": "C2/m", "property": "electric field gradients and quadrupole couplings", "method": {"name": "r²SCAN", "program": "dft", "known_error": "In our tests on 74 crystals, 83 quadrupole couplings of various elements lay typically 10% from the measured ones, and within 25% four times in five, though small ones can be far off."}, "notes": ["The gradients are for atoms at rest. Vzz is the tensor's principal value of largest size. A coupling is the size of eQVzz/h, for the isotope's tabulated quadrupole moment Q (Stone, IAEA, INDC(NDS)-0833, 2021). A site's number counts its element's sites in the structure's order.", "Spin–orbit coupling is left out, which can move the gradients at and beside Sn. In our tests it moved some heavy elements' by next to nothing, and Bi's in Bi₂Se₃ by over half."], "caution": "Some of these results are doubtful; see the notes after them.", "structure": {"cell": {"a": 14.493, "b": 4.629, "c": 12.563, "beta": 93.97}, "sites": [["Ca", "4i", 0.1944, 0, 0.7924], ["Ca", "4i", 0.3652, 0, 0.4959], ["Ca", "4i", 0.4603, 0, 0.7957], ["Ag", "4i", 0.1742, 0, 0.115], ["Sn", "2a", 0, 0, 0], ["Sn", "4i", 0.009, 0, 0.6171], ["Sn", "4i", 0.1831, 0, 0.3339], ["Sn", "4i", 0.3492, 0, 0.0236]], "relaxed_in": "r²SCAN", "starting_structure": "a guess, made by putting other elements into another crystal's structure, and relaxing or resizing it with learned potentials"}, "values": {"sites": {"Ca1": {"Vzz_1e21_V_per_m2": 0.65, "asymmetry": 0.45, "Vzz_axis": "at 79° to its shortest bond (to Ag)", "isotope": "43Ca", "quadrupole_coupling_size_MHz": 0.646, "highest_NQR_line_MHz": 0.135}, "Ca2": {"Vzz_1e21_V_per_m2": 0.55, "asymmetry": 0.72, "Vzz_axis": "along b", "isotope": "43Ca", "quadrupole_coupling_size_MHz": 0.544, "highest_NQR_line_MHz": 0.11}, "Ca3": {"Vzz_1e21_V_per_m2": 0.38, "asymmetry": 0.85, "Vzz_axis": "at 54° to its shortest bond (to Ag)", "isotope": "43Ca", "quadrupole_coupling_size_MHz": 0.379, "highest_NQR_line_MHz": 0.075}, "Ag": {"Vzz_1e21_V_per_m2": -5.5, "asymmetry": 0.31}, "Sn1": {"Vzz_1e21_V_per_m2": -21.1, "asymmetry": 0.18}, "Sn2": {"Vzz_1e21_V_per_m2": -13.0, "asymmetry": 0.81}, "Sn3": {"Vzz_1e21_V_per_m2": 15.4, "asymmetry": 0.45}, "Sn4": {"Vzz_1e21_V_per_m2": -20.8, "asymmetry": 0.05}}}, "ground_state": {"method": "r²SCAN", "program": "dft", "energy_above_hull_meV_per_atom": 25, "magnetic_order": "none"}, "notes_on_the_results": {"notes": ["At Ca3, a coarser mesh of k-points changes the gradient by 6%.", "At Ag, Sn1, Sn2, Sn3 and Sn4, a coarser mesh of k-points may change the gradient by up to a quarter, or by 0.04 × 10²¹ V/m² where it is small.", "Where the asymmetry is near 1, Vzz's sign and axis say little."]}, "run_times": {"this_property": ["r²SCAN single point with electric field gradients, 2 runs (15 atoms): 22 s (225 k-points) and 40 s (540 k-points) on 16 vCPUs (AMD EPYC)."]}}